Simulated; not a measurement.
{"formula": "K4PtAs2", "space_group": "R-3m", "property": "effective masses", "method": {"name": "r²SCAN+rVV10 without spin–orbit coupling or phonons, as the bare bands' conductivity masses, averaged over each edge's carriers at 300 K", "program": "The DFT code and BoltzTraP2 26.3.1", "known_error": "We have no test on magnets, whose masses depend strongly on the functional."}, "notes": ["A carrier's mass is the harmonic mean over directions.", "The distance to the next band is the least at one k-point, among the states within 0.1 eV of the edge.", "The masses are averaged over magnetic domains.", "Spin–orbit coupling on its heavy atoms can change the masses markedly.", "The moments are held in their order, which a real crystal may have lost at 300 K. Another order, even of nearly the same energy, can halve or double a heavy mass.", "The remaining notes are on the crystal's structure and ground state.", "The ground state's two gaps alone don't show whether spin–orbit coupling has inverted the bands.", "Without a U, the gap in r²SCAN+rVV10 of a compound with moments on an open d shell can be several times too narrow.", "With spin–orbit coupling a gap in r²SCAN+rVV10 is usually too narrow, unless the bands are inverted, so it needn't be nearer the real one than the gap without.", "The magnetic orders were compared without spin–orbit coupling, which is strong on Pt, and can change which is lowest.", "r²SCAN+rVV10 can choose the wrong magnetic order, or give one to a crystal that really has none."], "caution": "Some of these results are doubtful; see the notes after them.", "values": {"electron_mass_mₑ": 1.6, "electron_masses_by_direction_mₑ": {"in the ab plane": 1.3, "along c": 2.5}, "electron_density_of_states_mass_mₑ": 1.6, "effective_density_of_conduction_states_at_300_K_per_cm3": 5e+19, "distance_to_the_next_conduction_band_of_its_spin_eV": 0.25, "hole_mass_mₑ": 2.7, "hole_masses_by_direction_mₑ": {"in the ab plane": 2.0, "along c": 7.8}, "hole_density_of_states_mass_mₑ": 4.6, "effective_density_of_valence_states_at_300_K_per_cm3": 2.5e+20, "distance_to_the_next_valence_band_of_its_spin_eV": 0.18}, "structure": {"cell": {"a": 5.59, "c": 27.11}, "sites": [["K", "6c", 0, 0, 0.2101], ["K", "6c", 0, 0, 0.371], ["Pt", "3a", 0, 0, 0], ["As", "6c", 0, 0, 0.0863]], "relaxed_in": "r²SCAN+rVV10", "starting_structure": "a calculated one from the Alexandria database"}, "ground_state": {"method": "r²SCAN+rVV10", "program": "dft", "energy_above_hull_meV_per_atom": 24, "magnetic_order": "antiferromagnetic"}, "notes_on_the_results": {"notes": ["The gap of these bands, 0.32 eV, is well under HSE06's, 0.79, but HSE06 can overstate the gaps of such compounds, so either may be the nearer.", "The real crystal may be a metal, without these band edges.", "The magnetic cell is twice as large as the crystal's primitive cell. That folds the bands, so the next band can be the same one, brought from another wavevector.", "The remaining notes are on the crystal's structure and ground state.", "A non-collinear magnetic order, of which none was calculated, is likely to be lower."]}, "run_times": {"this_property": ["r²SCAN+rVV10 single point with band energies, 6 runs (14 atoms, 80 k-points, spin-polarised): from 14 s (bands at 39 k-points) to 2.5 min (bands at 320 k-points) on 16 vCPUs, summing to 6.3 min.", "BoltzTraP2, band interpolation and Boltzmann transport (14 atoms, 8 bands, 524 irreducible k-points): 5 s on 4 vCPUs (AMD EPYC).", "Together these used 1.7 vCPU-hours."]}}